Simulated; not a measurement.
{"formula": "Bi2O2S", "space_group": "P-3m1", "property": "band gap under pressure", "method": {"name": "r²SCAN, from cells of slightly less and more volume with the shape and atoms relaxed, at 0 K", "program": "dft", "known_error": "In our tests of r²SCAN on nine mostly stiff crystals without moments, the gap's dE/d ln V was on average 1.0 eV from the measured one and its dE/dP 7 meV per GPa, though a soft crystal's error per GPa can be many times that."}, "notes": ["The slopes leave out spin–orbit coupling, which can change them.", "The remaining notes are on the crystal's structure and ground state.", "Without spin–orbit coupling, the gap in r²SCAN of a compound of Pb, Bi or Po can be far wider than the real one, as it is in PbTe and Bi₂Te₃.", "With spin–orbit coupling a gap in r²SCAN is usually too narrow, so it needn't be nearer the real one than the gap without."], "caution": "Some of these results are doubtful; see the notes after them.", "structure": {"cell": {"a": 3.964, "c": 6.794}, "sites": [["Bi", "2d", "1/3", "2/3", 0.2788], ["O", "2d", "1/3", "2/3", 0.6205], ["S", "1a", 0, 0, 0]], "relaxed_in": "r²SCAN", "starting_structure": "a calculated one from the Open Quantum Materials Database"}, "values": {"gap_slope_with_pressure_meV_per_GPa": 0.9, "gap_slope_with_log_volume_eV": -0.09, "least_direct_gap_slope_with_log_volume_eV": -0.82, "hydrostatic_bulk_modulus_GPa": 105}, "ground_state": {"method": "r²SCAN", "program": "dft", "energy_above_hull_meV_per_atom": 40, "band_gap_eV": 1.95, "band_gap_with_spin_orbit_eV": 1.46, "magnetic_order": "none"}, "notes_on_the_results": {"notes": ["With 2% less and more volume (steps of 0.02 in ln V), and the shape and atoms relaxed, the pressure changes by +2.21 and −2.01 GPa, which is a bulk modulus of 105 GPa. Each 1% of volume changes a by 0.36% and c by 0.28%.", "The r²SCAN gap changes by −1 meV when squeezed and by −5 meV when stretched, so dE/d ln V is −0.09 eV and dE/dP is 0.9 meV per GPa. The two sides differ, so that slope is rough.", "The least direct gap changes by +14 meV when squeezed and by −19 meV when stretched, so its dE/d ln V is −0.82 eV and its dE/dP is 7.7 meV per GPa.", "A slope of under 1 eV in the volume is within the method's error, so even its sign is unsure.", "The remaining notes are on the crystal's structure and ground state.", "The crystal lies 40 meV per atom above another structure of this formula, one from the Materials Project in space group Pnnm."]}, "run_times": {"this_property": ["r²SCAN relaxation in a fixed cell, 5 runs (5 atoms, 450 k-points): from 10 s (2 steps) to 15 s (4 steps) on 4 vCPUs (AMD EPYC), summing to 62 s.", "r²SCAN single point with band energies, 3 runs (5 atoms, 144 k-points, bands at 54 k-points): 7 to 8 s each on 4 vCPUs (AMD EPYC), summing to 22 s.", "Together these used 5.6 vCPU-minutes."]}}